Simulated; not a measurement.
{"formula": "FeRu4Ga3", "space_group": "P4/mmm", "property": "orbital make-up of the electronic states", "method": {"name": "r²SCAN, with Löwdin's projections of the states", "program": "our DFT code", "known_error": "In our tests on 61 crystals, our DFT code and VASP agreed within 0.05 eV on a centre and 1 point on a share nine times in ten, but another choice of orbitals often changes a share by 10 to 60% of itself, and typically moves a centre by 0.1 eV, or by 0.3 for an early metal's d and 0.7 for a metal's p."}, "notes": ["Our DFT code projects the states on free atoms' orbitals, made orthogonal by Löwdin's method, and our own script averages over energy, so counts and shares are approximate.", "A shell's centre is the mean energy of the middle 80% of its filled states, over all its element's atoms, and its marks are the means around their 10% and 90% points. Its count includes its share of the bonds, so a formally empty shell has one too.", "Energies are from the Fermi level, and states are counted down to −12 eV, or −17 for Ga 4s and Ga 4p. A shell may have gaps between its marks, so its centre is a mean and needn't be a level. Weight in a distant band can pull a mark far out, and the centre too.", "Densities of states are of both spins, and are converged to about 5%, except beside narrow peaks and in dips. Those at the Fermi level are averaged over about 0.1 eV, so beside a steep edge they take in its tail.", "The rest of the states lies in shells that aren't named, such as most elements' outer s, or in no orbital, as between the atoms. Most metals' empty p shells aren't projected on, so their neighbours' counts and shares take in part of that weight.", "The remaining notes are on the crystal's structure and ground state.", "r²SCAN puts the magnetic metals Cr, Fe and Co too low in energy beside many of their compounds, so one that has been made can seem unstable, most of all where that element is among its competing phases.", "r²SCAN can give a metal moments that are too large, or that the real one lacks, and can choose the wrong order."], "structure": {"cell": {"a": 2.988, "c": 11.952}, "sites": [["Fe", "1a", 0, 0, 0], ["Ru", "2h", 0.5, 0.5, 0.122], ["Ru", "2h", 0.5, 0.5, 0.3739], ["Ga", "1b", 0, 0, 0.5], ["Ga", "2g", 0, 0, 0.2495]], "relaxed_in": "r²SCAN", "starting_structure": "a calculated one from the Alexandria database"}, "values": {"filled_shells": {"Fe 3d": {"electrons_per_atom": 6.4, "centre_eV": -3.58, "lower_mark_eV": -5.2, "upper_mark_eV": -1.4}, "Ru 4d": {"electrons_per_atom": 7.5, "centre_eV": -2.3, "lower_mark_eV": -5.1, "upper_mark_eV": -0.5}, "Ga 4s": {"electrons_per_atom": 1.0, "centre_eV": -7.52, "lower_mark_eV": -9.6, "upper_mark_eV": -4.3}, "Ga 4p": {"electrons_per_atom": 2.1, "centre_eV": -4.01, "lower_mark_eV": -8.0, "upper_mark_eV": -1.2}}, "states_at_the_fermi_level_per_eV_per_atom": 0.82, "mean_states_per_eV_per_atom_in_ranges_from_the_fermi_level": {"−1.5 to 0 eV": 1.06, "−0.3 to 0 eV": 0.86, "0 to 0.3 eV": 0.58, "0 to 1.5 eV": 0.53}, "shares_at_the_fermi_level_percent": {"Ru 4d": 84, "Ga 4p": 6, "Fe 3d": 6, "the rest": 4}, "states_at_the_fermi_level_per_eV_per_atom_of_its_element": {"Fe 3d": 0.38, "Ru 4d": 1.38, "Ga 4s": 0.009, "Ga 4p": 0.13}}, "ground_state": {"method": "r²SCAN", "program": "our DFT code", "energy_above_hull_meV_per_atom": 27, "magnetic_order": "antiferromagnetic"}, "notes_on_the_results": {"notes": ["Within 1.5 eV of the Fermi level the density of states, per eV and atom and averaged over about 0.1 eV, is highest (1.28) at −1.15 eV. It stays above half of that from −2.63 to +0.13 eV, which reaches beyond those 1.5 eV. Within 1.5 eV of the Fermi level it is lowest (0.29) at +0.85 eV.", "The remaining notes are on the crystal's structure and ground state.", "The crystal lies 27 meV per atom above another structure of this formula, one built by analogy with a form of MnRu₄Ga₃, in space group I4/mmm."]}, "run_times": {"this_property": ["Our DFT code, r²SCAN single point with density of states (32 atoms, 135 k-points, 768-point k-mesh for the density of states, spin-polarised): 7.0 min on 16 vCPUs (Intel Xeon)."]}}